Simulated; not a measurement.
{"formula": "CaPdGa2Ge", "space_group": "Imm2", "property": "orbital make-up of the electronic states", "method": {"name": "r²SCAN, with Löwdin's projections of the states", "program": "our DFT code", "known_error": "In our tests on 61 crystals, our DFT code and VASP agreed within 0.05 eV on a centre and 1 point on a share nine times in ten, but another choice of orbitals often changes a share by 10 to 60% of itself, and typically moves a centre by 0.1 eV, or by 0.3 for an early metal's d and 0.7 for a metal's p."}, "notes": ["Our DFT code projects the states on free atoms' orbitals, made orthogonal by Löwdin's method, and our own script averages over energy, so counts and shares are approximate.", "A shell's centre is the mean energy of the middle 80% of its filled states, over all its element's atoms, and its marks are the means around their 10% and 90% points. Its count includes its share of the bonds, so a formally empty shell has one too.", "Energies are from the Fermi level, and states are counted down to −12 eV, or −17 for Ga 4s, Ga 4p, Ge 4s and Ge 4p. A shell may have gaps between its marks, so its centre is a mean and needn't be a level. Weight in a distant band can pull a mark far out, and the centre too.", "Densities of states are of both spins, and are converged to about 5%, except beside narrow peaks and in dips. Those at the Fermi level are averaged over about 0.1 eV, so beside a steep edge they take in its tail.", "The rest of the states lies in shells that aren't named, such as most elements' outer s, or in no orbital, as between the atoms. Most metals' empty p shells aren't projected on, so their neighbours' counts and shares take in part of that weight.", "The empty d shell of Ca is projected on for the shares, and not for the counts.", "The d shell of Ca is wide enough to take in part of the neighbours' states, so its weight at the Fermi level can be too high."], "structure": {"cell": {"a": 4.1, "b": 4.235, "c": 10.832}, "sites": [["Ca", "2a", 0, 0, 0], ["Pd", "2b", 0, 0.5, 0.256], ["Ga", "2a", 0, 0, 0.6173], ["Ga", "2b", 0, 0.5, 0.7488], ["Ge", "2a", 0, 0, 0.389]], "relaxed_in": "r²SCAN", "starting_structure": "a calculated one from the Alexandria database"}, "values": {"filled_shells": {"Pd 4d": {"electrons_per_atom": 9.3, "centre_eV": -3.28, "lower_mark_eV": -4.7, "upper_mark_eV": -1.6}, "Ga 4s": {"electrons_per_atom": 1.1, "centre_eV": -7.05, "lower_mark_eV": -10.4, "upper_mark_eV": -2.0}, "Ga 4p": {"electrons_per_atom": 2.4, "centre_eV": -3.52, "lower_mark_eV": -8.6, "upper_mark_eV": -0.7}, "Ge 4s": {"electrons_per_atom": 1.3, "centre_eV": -9.07, "lower_mark_eV": -10.8, "upper_mark_eV": -3.4}, "Ge 4p": {"electrons_per_atom": 3.2, "centre_eV": -3.19, "lower_mark_eV": -6.9, "upper_mark_eV": -0.6}}, "states_at_the_fermi_level_per_eV_per_atom": 0.29, "mean_states_per_eV_per_atom_in_ranges_from_the_fermi_level": {"−1.5 to 0 eV": 0.43, "−0.3 to 0 eV": 0.34, "0 to 0.3 eV": 0.24, "0 to 1.5 eV": 0.21}, "shares_at_the_fermi_level_percent": {"Ga 4p": 32, "Ge 4p": 21, "Pd 4d": 17, "Ca 3d": 17, "Ga 4s": 4, "Ge 4s": 2, "the rest": 6}, "states_at_the_fermi_level_per_eV_per_atom_of_its_element": {"Ca 3d": 0.25, "Pd 4d": 0.25, "Ga 4s": 0.031, "Ga 4p": 0.24, "Ge 4s": 0.029, "Ge 4p": 0.32}}, "ground_state": {"method": "r²SCAN", "program": "our DFT code", "energy_above_hull_meV_per_atom": 33, "magnetic_order": "none"}, "notes_on_the_results": {"notes": ["Within 1.5 eV of the Fermi level the density of states, per eV and atom and averaged over about 0.1 eV, is highest (0.51) at −1.05 eV. Within 1.5 eV of the Fermi level it is lowest (0.18) at +1.25 eV.", "The remaining notes are on the crystal's structure and ground state.", "The crystal lies 33 meV per atom above another structure of this formula, one from OQMD in space group I4mm."]}, "run_times": {"this_property": ["Our DFT code, r²SCAN single point with density of states, 2 runs (5 atoms, 9×9×9 k-mesh, 17×17×17 k-mesh for the density of states): 37 to 51 s each on 16 vCPUs (Intel Xeon).", "Of these, the runs added for the analysis of the shells (methods run: r²SCAN) used 14 vCPU-minutes.", "Of these, the runs added for the analysis of the Fermi level (methods run: r²SCAN) used 9.9 vCPU-minutes.", "A calculation may also rest on runs that weren't added for it."]}}